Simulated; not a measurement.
{"formula": "Ga10Si2O19", "space_group": "Cmc2_1", "property": "band gap", "method": {"name": "HSE06, without phonons or spin–orbit coupling, but for the values that name the coupling", "program": "dft", "known_error": "In our tests on crystals other than halides to which it gave 4 to 6 eV, HSE06 missed 14 measured band gaps by 0.4 eV on average, nearly always too narrow, and 28 edges of absorption by as much, either way."}, "notes": ["Coordinates of k are in the reciprocal axes of the conventional cell."], "structure": {"cell": {"a": 6.118, "b": 30.691, "c": 7.795}, "sites": [["Ga", "4a", 0, 0.0251, 0], ["Ga", "4a", 0, 0.1015, 0.3382], ["Ga", "4a", 0, 0.2832, 1.0123], ["Ga", "4a", 0, 0.3597, 0.3917], ["Ga", "4a", 0, 0.3958, 0.8409], ["Ga", "4a", 0, 0.4666, 0.5241], ["Ga", "8b", 0.2421, 0.4412, 0.1708], ["Ga", "8b", 0.2444, 0.1916, 0.1933], ["Si", "4a", 0, 0.1216, 0.956], ["Si", "4a", 0, 0.259, 0.3736], ["O", "4a", 0, 0.0253, 0.6146], ["O", "4a", 0, 0.0826, 0.1065], ["O", "4a", 0, 0.1004, 0.7677], ["O", "4a", 0, 0.1592, 0.289], ["O", "4a", 0, 0.2307, 0.1403], ["O", "4a", 0, 0.2842, 0.5687], ["O", "4a", 0, 0.3047, 0.2489], ["O", "4a", 0, 0.3333, 0.8348], ["O", "4a", 0, 0.4016, 0.2323], ["O", "4a", 0, 0.4109, 0.6154], ["O", "4a", 0, 0.4785, 0.1095], ["O", "8b", 0.2193, 0.1525, 0.9863], ["O", "8b", 0.238, 0.2321, 0.3922], ["O", "8b", 0.2449, 0.4683, 0.3911], ["O", "8b", 0.2492, 0.0864, 0.4452]], "relaxed_in": "r²SCAN", "starting_structure": "a calculated one from the Materials Project"}, "values": {"band_gap_eV": 4.15, "gap_type": "indirect", "valence_top_at": "zone-boundary point k = (0.5, 0.5, 0)", "conduction_bottom_at": "Γ", "least_direct_gap_eV": 4.19, "least_direct_gap_at": "Γ", "band_gap_with_spin_orbit_eV": 4.15}, "ground_state": {"method": "r²SCAN", "program": "dft", "energy_above_hull_meV_per_atom": 84, "band_gap_eV": 2.94, "magnetic_order": "none"}, "notes_on_the_results": {"notes": ["Spin–orbit coupling doesn't change the gap in r²SCAN on this structure, and so is taken not to change HSE06's."]}, "run_times": {"this_property": ["HSE06 single point with band energies (62 atoms, 15 k-points, bands at 5 k-points): 69 s on 32 vCPUs (AMD EPYC).", "r²SCAN+SOC single point with band energies (62 atoms, 20 k-points, with a search for the band edges over many further k-points): 8.0 min on 16 vCPUs (AMD EPYC).", "Together these used 2.8 vCPU-hours.", "Of these, the runs added for a study of the band edges with spin–orbit coupling (methods run: r²SCAN+SOC) used 2.1 vCPU-hours.", "A calculation may also rest on runs that weren't added for it."]}}